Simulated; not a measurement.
{"material": "W(110) on B-ended ZrB₂(0001) (aluminium diboride structure)", "family": "metal films on borides", "design": {"metal": "W(110)", "substrate": "ZrB2(0001):B"}, "interface": "W(110) on B-ended ZrB₂(0001) (aluminium diboride structure)", "metal_structure": "bcc", "model": "A clean film on a clean face, at 0 K. It is strained to a common cell with at least six of its atoms to a layer, and never to a smaller one or a multiple of that, even where the two lattices match, so it usually meets the face at many different sites. The work of adhesion is the work to part them, or twice the metal's surface energy if that is less. The contact angle follows from it by the Young–Dupré equation.", "method": "r²SCAN+rVV10 with PAW at 450 eV, in the DFT code. The learned potential PET-MAD searched for the face's reconstruction and the film's placing, and DFT relaxed the lowest that it found, with the ceramic's lower half held and the film's outer layers rigid. There is no dipole correction. Each material's crystal and surface energy, and an insulator's band edges, were calculated once beforehand, and aren't among this design's timed runs.", "check_against_measurements": {"summary": "The work of adhesion was compared with published wetting, mostly read at second hand (Samsonov 1973, Passerone 2006 and 2007, and others). Nearly all is of liquid drops, whose works were divided by 0.78, the median ratio of the liquids' measured tensions to the calculated surface energies. On 18 pairs, changes were 1.21 J/m² off, against 1.36 for predicting none. All 18 were calculated to wet fully, though 13 were measured at over 90°, perhaps on oxidised faces. Each value is then twice the metal's surface energy, whatever the substrate. With one disputed pair, Cu on TiB₂, the method is no better than predicting no change. The height is unchecked. Those pairs are all on TiB₂, ZrB₂ and HfB₂, so the other borides are unchecked, as are films of Sb, Bi and compounds.", "properties": {"work of adhesion": {"bar": "missed, with an error in a change of 1.21 J/m² where at most 0.45 was allowed, and 55% of signs right where 80% were needed", "least_change_taken_as_resolved": "1.3 J/m²"}}}, "work_of_adhesion_J_per_m2": 6.12, "work_to_part_J_per_m2": 6.12, "work_to_part_before_sides_relax_J_per_m2": 6.72, "work_to_part_by_PET_MAD_J_per_m2": 5.21, "given_back_as_sides_relax_J_per_m2": {"film": 0.08, "ceramic": 0.52}, "contact_angle_degrees": 56, "metal_surface_energy_J_per_m2": 3.91, "ceramic_surface_energy_mean_of_both_faces_J_per_m2": 4.35, "first_layer_above_highest_ceramic_atom_angstrom": 1.84, "first_layer_to_nearest_ceramic_atom": {"W–B": {"least_angstrom": 2.17, "mean_angstrom": 2.23, "film_atoms": 6, "film_atoms_near_the_least": 6, "near_means_within_angstrom": 0.35}, "W–Zr": {"least_angstrom": 3.8, "mean_angstrom": 3.92, "film_atoms": 6, "film_atoms_near_the_least": 6, "near_means_within_angstrom": 0.35}}, "in_the_top_angstrom_of_a_cell_of_the_bare_face": "2 B", "area_angstrom2": 43.3, "film_principal_strains": [0.0215, 0.0009], "angle_as_laid_between_film_shortest_in_plane_bond_and_face_shortest_repeat_degrees": 19.1, "k_mesh": [5, 3, 1], "structure_relaxed_by_PET_MAD": {"cell_angstrom": [[4.746, 2.74, 0.0], [-6.328, 5.48, 0.0], [0.0, 0.0, 28.455]], "elements": ["B", "B", "B", "B", "B", "B", "B", "B", "B", "B", "Zr", "Zr", "Zr", "Zr", "Zr", "B", "B", "B", "B", "B", "B", "B", "B", "B", "B", "Zr", "Zr", "Zr", "Zr", "Zr", "B", "B", "B", "B", "B", "B", "B", "B", "B", "B", "Zr", "Zr", "Zr", "Zr", "Zr", "W", "W", "W", "W", "W", "W", "W", "W", "W", "W", "W", "W", "W", "W", "W", "W", "W", "W", "W", "W", "W", "W", "W", "W"], "positions_angstrom": [[-3.049, 3.669, 14.297], [3.137, 3.674, 14.081], [-0.043, 3.677, 14.339], [-1.593, 6.308, 14.417], [-4.821, 6.416, 14.407], [-1.551, 4.547, 14.079], [-0.11, 1.809, 14.3], [1.628, 4.542, 14.34], [-4.666, 4.545, 14.406], [-3.154, 7.389, 14.412], [-3.173, 5.5, 12.525], [-1.58, 2.741, 12.433], [0.028, 5.487, 12.506], [-1.568, 8.203, 12.528], [1.559, 2.736, 12.507], [-3.165, 3.666, 10.735], [3.166, 3.643, 10.727], [0.004, 3.66, 10.733], [-1.579, 6.394, 10.747], [1.582, 0.912, 10.74], [-1.58, 4.578, 10.727], [0.004, 1.815, 10.736], [1.58, 4.562, 10.733], [-4.743, 4.57, 10.739], [3.164, 1.828, 10.748], [-3.164, 5.48, 8.962], [-1.582, 2.74, 8.962], [0.0, 5.48, 8.962], [0.0, 0.0, 8.962], [1.582, 2.74, 8.962], [-3.164, 3.654, 7.189], [3.164, 3.654, 7.189], [0.0, 3.654, 7.189], [-1.582, 6.394, 7.189], [1.582, 0.914, 7.189], [-1.583, 4.566, 7.189], [-0.001, 1.826, 7.189], [1.581, 4.566, 7.189], [-4.747, 4.566, 7.189], [3.163, 1.826, 7.189], [-3.164, 5.48, 5.5], [-1.582, 2.74, 5.5], [-0.0, 5.48, 5.5], [4.746, 2.74, 5.5], [1.582, 2.74, 5.5], [-3.258, 9.398, 16.242], [-1.214, 7.558, 16.312], [-5.402, 11.193, 16.27], [-0.916, 10.741, 16.269], [1.228, 8.897, 16.314], [-3.061, 12.536, 16.241], [-3.157, 10.968, 18.51], [-1.05, 9.15, 18.514], [1.064, 7.308, 18.515], [-5.531, 9.599, 18.506], [-3.428, 7.768, 18.487], [-1.303, 5.949, 18.488], [-3.29, 9.371, 20.719], [-1.18, 7.544, 20.719], [-5.399, 11.197, 20.719], [-0.917, 10.741, 20.719], [1.193, 8.914, 20.719], [-3.026, 12.567, 20.719], [-3.158, 10.969, 22.955], [-1.048, 9.142, 22.955], [1.061, 7.316, 22.955], [-5.531, 9.599, 22.955], [-3.421, 7.772, 22.955], [-1.312, 5.946, 22.955]]}, "structure_relaxed_by_DFT": {"cell_angstrom": [[4.746, 2.74, 0.0], [-6.328, 5.48, 0.0], [0.0, 0.0, 28.455]], "elements": ["B", "B", "B", "B", "B", "B", "B", "B", "B", "B", "Zr", "Zr", "Zr", "Zr", "Zr", "B", "B", "B", "B", "B", "B", "B", "B", "B", "B", "Zr", "Zr", "Zr", "Zr", "Zr", "B", "B", "B", "B", "B", "B", "B", "B", "B", "B", "Zr", "Zr", "Zr", "Zr", "Zr", "W", "W", "W", "W", "W", "W", "W", "W", "W", "W", "W", "W", "W", "W", "W", "W", "W", "W", "W", "W", "W", "W", "W", "W"], "positions_angstrom": [[-3.054, 3.663, 14.266], [3.134, 3.672, 14.077], [-0.038, 3.671, 14.318], [-1.583, 6.305, 14.407], [-4.831, 6.412, 14.388], [-1.552, 4.548, 14.075], [-0.11, 1.816, 14.268], [1.62, 4.548, 14.321], [-4.659, 4.547, 14.386], [-3.163, 7.394, 14.404], [-3.176, 5.499, 12.525], [-1.582, 2.74, 12.429], [0.025, 5.486, 12.508], [-1.57, 8.201, 12.526], [1.556, 2.734, 12.509], [-3.164, 3.665, 10.727], [3.162, 3.642, 10.721], [-0.001, 3.657, 10.73], [-1.58, 6.393, 10.746], [1.58, 0.908, 10.737], [-1.58, 4.578, 10.721], [0.0, 1.815, 10.727], [1.583, 4.563, 10.73], [-4.744, 4.572, 10.737], [3.161, 1.827, 10.745], [-3.164, 5.48, 8.962], [-1.582, 2.74, 8.962], [0.0, 5.48, 8.962], [0.0, 0.0, 8.962], [1.582, 2.74, 8.962], [-3.164, 3.654, 7.189], [3.164, 3.654, 7.189], [0.0, 3.654, 7.189], [-1.582, 6.394, 7.189], [1.582, 0.914, 7.189], [-1.583, 4.566, 7.189], [-0.001, 1.826, 7.189], [1.581, 4.566, 7.189], [-4.747, 4.566, 7.189], [3.163, 1.826, 7.189], [-3.164, 5.48, 5.5], [-1.582, 2.74, 5.5], [-0.0, 5.48, 5.5], [4.746, 2.74, 5.5], [1.582, 2.74, 5.5], [-3.27, 9.409, 16.232], [-1.228, 7.585, 16.261], [-5.408, 11.182, 16.241], [-0.915, 10.749, 16.238], [1.235, 8.867, 16.263], [-3.052, 12.524, 16.231], [-3.161, 10.965, 18.474], [-1.046, 9.148, 18.453], [1.052, 7.303, 18.453], [-5.534, 9.595, 18.448], [-3.426, 7.758, 18.433], [-1.314, 5.953, 18.434], [-3.292, 9.367, 20.668], [-1.183, 7.541, 20.668], [-5.402, 11.194, 20.668], [-0.92, 10.737, 20.668], [1.19, 8.911, 20.668], [-3.029, 12.564, 20.668], [-3.161, 10.966, 22.904], [-1.051, 9.139, 22.904], [1.058, 7.312, 22.904], [-5.534, 9.596, 22.904], [-3.424, 7.769, 22.904], [-1.315, 5.942, 22.904]]}, "notes_on_the_results": {"warnings": ["The ceramic's top, from which the height is taken, is at its highest B, and 0.21 Å above the bare face's. Of the atoms in its outer 1 Å, 6 of 10 B have risen by 0.13 to 0.22 Å and 2 of 10 B have sunk by 0.12 Å. The rest have kept their heights within 0.1 Å."]}, "run_times": ["search of a film's placings with PET-MAD (69 atoms): 61 s on 16 vCPUs (AMD EPYC).", "r²SCAN+rVV10 relaxation of a slab, 5 runs (24 to 69 atoms): 42 to 112 s each on 16 vCPUs (AMD EPYC, Intel Xeon)."]}